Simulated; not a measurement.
{"formula": "MnMoN2", "space_group": "Pbcm", "property": "surface energy and band edges", "of": {"face": "(0 0 1)", "terminations": ["half a plane of Mn, with N at 1.45 Å beneath it as cut", "half a plane of Mn, with N at 1.45 Å beneath it as cut"]}, "method": {"name": "r²SCAN on a slab, with HSE06 for the band edges that are marked so", "program": "dft"}, "notes": ["Those differ slightly, which adds to the error of any difference between the runs, and can by itself fail a check.", "The cut leaves half of one plane on each side, and a face that ends in a whole plane can have very different values.", "The cut breaks 41.1 Mn–N (2.15 to 2.28 Å), 27.4 Mn–Mn (2.80 to 3.02 Å) and 13.7 Mn–Mo (2.76 Å) bonds per nm², for the two new faces together.", "The slab's two sides end in the same planes, but their atoms may lie differently, so its energy and stress are their means, and any pair of numbers has one for each.", "The slab is bare and stoichiometric. A learned potential (PET-OMat) chose its cut and starting positions, from which r²SCAN relaxed it, with its middle held.", "The remaining notes are on the crystal's structure and ground state.", "r²SCAN can choose the wrong magnetic order, or give one to a crystal that really has none."], "caution": "Some of these results are doubtful; see the notes after them.", "values": {"mean_surface_energy_J_per_m2": null, "ionisation_energy_eV": null, "electron_affinity_eV": null}, "structure": {"cell": {"a": 2.896, "b": 5.037, "c": 11.014}, "sites": [["Mn", "4c", 0.2117, 0.25, 0], ["Mo", "4d", 0.2504, 0.249, 0.25], ["N", "8e", 0.2527, 0.5839, 0.6319]], "relaxed_in": "r²SCAN", "starting_structure": "a calculated one from the Materials Project", "slab": {"atoms": 64, "thickness_A": 22.0, "surface_cell": {"a": 5.04, "b": 5.79, "gamma": 90.0}}}, "ground_state": {"method": "r²SCAN", "program": "dft", "energy_above_hull_meV_per_atom": 11, "magnetic_order": "antiferromagnetic"}, "notes_on_the_results": {"notes": ["The slab, or the cell that it's set against, may not have kept the crystal's state of spins and orbitals, since the slab has under a quarter of that cell's gap. So its figures are unreliable, and none is given as a value.", "The remaining notes are on the crystal's structure and ground state.", "The crystal's relaxation began in space group P6_3/mmc with 8 atoms in the primitive cell, and didn't keep that symmetry.", "The crystal lies 11 meV per atom above another structure of this formula, one from our own calculations in space group P6_3/mmc.", "A non-collinear magnetic order, of which none was calculated, is likely to be lower.", "Without a U, the gap in r²SCAN of a compound with moments on an open d shell can be several times too narrow."], "on_the_method": {"known_error": "None applies, since it gives no value."}}, "run_times": {"this_property": ["The learned potential PET-OMat, first guess at the structure, which DFT may not use (32 atoms): 13 s on 4 vCPUs (AMD EPYC).", "The learned potential PET-OMat, screening and relaxations of candidate slabs, 4 runs: from 80 s (at most 96 atoms, 1 face) to 5.2 min (at most 200 atoms, 7 faces) on 16 vCPUs, summing to 12 min.", "r²SCAN relaxation in a fixed cell, 7 runs (spin-polarised, cell with vacuum): from 2.2 min (32 atoms, 20 k-points, 8 steps) to 20 min (64 atoms, 56 k-points, 5 steps) on 16 vCPUs, summing to 44 min.", "r²SCAN single point, 9 runs (spin-polarised): from 35 s (32 atoms, 16 k-points, cell with vacuum) to 9.6 min (128 atoms, 50 k-points, cell with vacuum) on 16 vCPUs (AMD EPYC), summing to 31 min.", "r²SCAN single point (64 atoms, 110 k-points, spin-polarised, cell with vacuum): 7.2 min on 32 vCPUs (AMD EPYC).", "r²SCAN relaxation in a fixed cell (128 atoms, 28 k-points, spin-polarised, cell with vacuum, 10 steps): 90 min on 32 vCPUs (AMD EPYC).", "HSE06 single point with band energies (32 atoms, 24 k-points, bands at 3 k-points, spin-polarised): 76 s on 16 vCPUs (AMD EPYC).", "r²SCAN single point with band energies (32 atoms, 24 k-points, bands at 1 k-point, spin-polarised): 17 s on 4 vCPUs (AMD EPYC).", "r²SCAN single point with band energies (32 atoms, 64 k-points, bands at 1 k-point, spin-polarised): 12 s on 16 vCPUs (AMD EPYC).", "HSE06 single point, unfinished (96 atoms, 8 k-points, spin-polarised, cell with vacuum): 5.0 h on 32 vCPUs (AMD EPYC).", "HSE06 single point (32 atoms, 16 k-points, spin-polarised, cell with vacuum): 56 min on 16 vCPUs (AMD EPYC).", "Together these used 250 vCPU-hours.", "These runs were for 3 cuts of its faces together."]}}